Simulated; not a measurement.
{"property": "how strain changes a hop's barrier", "host": "4H-SiC", "formula": "SiC", "defect": "an interstitial W", "symbol": "W_i", "method": "Plane-wave PAW DFT, in a supercell of 160 sites with one k-point away from Γ, Gaussian smearing of 0.01 eV and no symmetry, at 0 K and without vibrations, dispersion or spin–orbit coupling. The starts are the lowest form and the highest saddle of the lowest path for long-range travel that a search with elastic bands had found in r²SCAN, without strain and with an older build. r²SCAN relaxed the atoms to 0.005 eV/Å without strain, and to 0.01 at each strain of the series. The saddle, to twice those forces, came from a minimum-mode search that tested its curvature and order once but not its ends, and was mostly followed by relaxations across that mode and our own Newton steps along it. HSE06 and PBEsol each moved the atoms again, without strain. Each method has its own lattice and elastic constants, and its cutoff's middle is 450 eV in r²SCAN, 390 eV in HSE06 and 390 eV in PBEsol. Each relaxed cell was searched for lower electronic states. A strained one starts from the unstrained structure and magnetic order, so another form may come lower under strain. Dipoles come from the stress less the perfect supercell's, averaged over the defect's own symmetry.", "known_error": "This kind missed its check against measurements. The main methods missed five measured migration volumes, all small, by 93% of their mean size on average. Only one was in a host with a gap, germanium, where r²SCAN has the right sign but over twice the size. No saddle's anisotropy was checked. A migration volume can depend on the supercell's size, mostly in oxides and Ge. In r²SCAN a larger supercell changed 13 of 77 migration volumes by over 10% and 0.5 Å³, with a median of 19% among those. Ten of them were among the 32 in oxides, and two among the five in Ge.", "definitions": "Strain and stress are positive in tension. The conventional cell's a lies along x and its b in the plane of x and y, and tensors are listed as xx, yy, zz, yz, xz and xy. The elastic dipole is minus the formation energy's slope in the strain, with the atoms' chemical potentials fixed. The relaxation volume is that energy's slope in the pressure, where 1 Å³ is 6.24 meV/GPa. It's the crystal's change of volume at a fixed number of sites. An atom's listed neighbours are only its nearest, and may leave out bonds that are over about a tenth longer. The barrier is the saddle's energy over the lowest form's, which needn't lie beside it, and leaves out the defect's formation. The migration dipole is the saddle's less the mean over the lowest form's orientations, and a positive migration volume means that pressure raises the barrier. Under biaxial strain the crystal is a film on the named plane with a free face, and under uniaxial stress a bar along the named direction with free sides, both by linear elasticity. Slopes are for the printed orientation under each equivalent plane or direction. The series takes at each sign the one that lowers the energy most, as if the defect could turn, and does so for the form and the saddle separately, so it gives the easiest copy of this hop, which needn't be enough for long-range travel. The barrier's slopes hold only while a strain splits the lowest form's orientations by less than kT.", "notes": ["Another path's top lay within 0.15 eV of this saddle, and could come lower under strain.", "This charge needn't be the stable one at a given Fermi level.", "Without strain, one such path runs only within one plane, or any equivalent one, and the search found none as low that spreads further."], "host_crystal": {"space_group": "P6_3mc", "a_b_c_Å": {"r²SCAN": [3.078, 3.078, 10.077], "HSE06": [3.073, 3.073, 10.056], "PBEsol": [3.078, 3.078, 10.075]}, "volume_per_atom_Å3": {"r²SCAN": 10.33, "HSE06": 10.28, "PBEsol": 10.33}, "bulk_modulus_GPa": {"r²SCAN": 227, "HSE06": 233, "PBEsol": 222}, "elastic_constants_in_r²SCAN_GPa": {"C11": 524, "C12": 108, "C13": 51, "C33": 573, "C44": 172, "C66": 208}, "band_gap_eV": {"r²SCAN": 2.61, "HSE06": 3.15, "PBEsol": 2.12}, "gap_under_pressure_meV_per_GPa": {"r²SCAN": 2.2, "HSE06": 2.4, "PBEsol": 1.1}}, "lowest_form": {"charge": 0, "net_spin_μB": 0, "structure_in_r²SCAN": {"point_group_within_0.1_Å": "3m", "in_words": "One W lies between the sites, with 6 C at 2.20 to 2.33 Å, 3 Si at 2.23 to 2.24 Å and 3 Si at 2.45 to 2.46 Å.", "nearest_atoms_Å": ["W 0.00 0.00 0.00", "C -1.69 0.97 1.02", "C 1.69 0.98 1.02", "C -0.01 -1.95 1.03", "Si -0.01 -2.04 -0.90", "Si -1.77 1.01 -0.91", "Si 1.77 1.03 -0.91", "C 0.00 1.80 -1.47", "C 1.56 -0.90 -1.47", "C -1.57 -0.90 -1.47", "Si 0.00 1.80 1.66", "Si 1.56 -0.90 1.66", "Si -1.57 -0.91 1.66"]}, "Bader_charges_and_volumes_in_r²SCAN": "W +0.03 e and 13.1 Å³; the perfect host's C -2.89 e and 16.4 Å³; the perfect host's Si +2.89 e and 4.2 Å³", "elastic_dipole_eV": {"r²SCAN": [29.3, 29.3, 7.4, 0.0, 0.0, 0.0], "HSE06": [28.8, 28.8, 6.8, 0.0, 0.0, 0.0], "PBEsol": [27.6, 27.6, 5.8, 0.0, 0.0, 0.0]}, "relaxation_volume_Å3": {"r²SCAN": 15.5, "HSE06": 14.7, "PBEsol": 14.6}}, "saddle": {"charge": 0, "net_spin_μB": 0, "structure_in_r²SCAN": {"point_group_within_0.1_Å": "1", "in_words": "One W has 2 C at 1.99 Å, 1 Si at 2.13 Å, 1 C at 2.23 Å and 3 Si at 2.52 to 2.59 Å, and lies 0.81 Å from a site of Si, which in the perfect crystal has 4 neighbours at a mean 1.89 Å. One C has 4 Si at 1.79 to 1.86 Å, and lies 0.54 Å from a site of C, which in the perfect crystal has 4 neighbours at a mean 1.89 Å. One Si lies between the sites, with 2 C at 1.79 to 1.90 Å, 1 W at 2.13 Å, 1 C at 2.14 Å and 2 Si at 2.29 to 2.39 Å. The host's other largest moves are C by 0.38 Å.", "nearest_atoms_Å": ["C 0.27 -1.48 -0.49", "Si -0.72 -0.01 -0.23", "W 0.45 1.49 0.72", "Si 0.35 -1.11 -2.30", "Si 1.88 -1.90 0.33", "Si -1.22 -2.16 0.38", "C -1.44 1.73 -0.44", "C 0.38 0.83 2.60", "C 2.08 1.82 -0.35", "C -2.63 -0.98 -0.32", "Si -2.86 0.85 0.38", "Si -1.12 3.44 0.38", "Si 0.35 2.66 2.98", "Si 1.93 3.58 0.34"]}, "Bader_charges_and_volumes_in_r²SCAN": "W +0.29 e and 15.8 Å³; C -3.00 e and 15.4 Å³; Si +2.19 e and 6.3 Å³", "elastic_dipole_eV": {"r²SCAN": [22.2, 35.5, 34.2, 5.4, 1.4, 3.4], "HSE06": [22.1, 35.7, 34.4, 5.5, 1.3, 4.0], "PBEsol": [20.4, 32.1, 32.3, 4.8, 1.0, 1.4]}, "relaxation_volume_Å3": {"r²SCAN": 21.7, "HSE06": 21.2, "PBEsol": 20.4}}, "hop": {"largest_moves_between_its_ends": "Si by (-1.2, -0.5, -1.1) Å and W by (0.1, -1.4, -0.5) Å", "barrier_eV": {"r²SCAN": 2.94, "HSE06": 3.22, "PBEsol": 2.94}, "migration_dipole_eV": {"r²SCAN": [-7.1, 6.2, 26.8, 5.4, 1.4, 3.4], "HSE06": [-6.7, 6.9, 27.6, 5.5, 1.3, 4.0], "PBEsol": [-7.2, 4.5, 26.5, 4.8, 1.0, 1.4]}, "migration_volume_Å3": {"r²SCAN": 6.2, "HSE06": 6.4, "PBEsol": 5.8}, "slopes_of_the_barrier": {"meV_per_%_of_biaxial_strain": {"(0 0 1)": {"r²SCAN": 56, "HSE06": 53, "PBEsol": 83}}, "meV_per_%_of_strain_under_uniaxial_stress": {"[1 0 0]": {"r²SCAN": 103, "HSE06": 103, "PBEsol": 104}, "[1 1 0]": {"r²SCAN": -53, "HSE06": -62, "PBEsol": -18}, "[0 1 0]": {"r²SCAN": 18, "HSE06": 22, "PBEsol": 11}}}, "classical_rates_with_an_assumed_prefactor_of_1e13_per_s": {"at_400_°C": {"log10_of_hops_per_s": {"r²SCAN": -9.0, "HSE06": -11.1, "PBEsol": -9.0}, "factor_at_1_GPa_of_pressure": {"r²SCAN": 0.51, "HSE06": 0.5, "PBEsol": 0.54}, "range_of_the_methods_in_decades": 2.1}, "at_1000_°C": {"log10_of_hops_per_s": {"r²SCAN": 1.4, "HSE06": 0.3, "PBEsol": 1.4}, "factor_at_1_GPa_of_pressure": {"r²SCAN": 0.7, "HSE06": 0.69, "PBEsol": 0.72}, "range_of_the_methods_in_decades": 1.1}}}, "agreement_of_the_methods": "Each of the defect's volumes and slopes has 3 methods. Of the 7 that aren't close to zero, they agree on every sign, and their range is a median 10% of the largest size.", "series_in_r²SCAN": {"hydrostatic_pressure": {"volume_change_%": [-1.5, 0.0, 1.5], "pressure_GPa": [3.51, 0.0, -3.3], "lowest_form": {"change_in_formation_energy_meV": [336, 0, -321], "mean_distance_from_W_to_its_6_nearest_C_Å": [2.254, 2.265, 2.277]}, "saddle": {"change_in_formation_energy_meV": [467, 0, -452], "mean_distance_from_W_to_its_3_nearest_C_Å": [2.062, 2.069, 2.076]}, "barrier_eV": [3.068, 2.937, 2.806]}, "biaxial_strain_on_(0 0 1)": {"strain_%": [-2.0, -1.0, 0.0, 1.0, 2.0], "stress_GPa": [-13.58, -6.51, 0.0, 5.98, 11.45], "volume_change_per_unit_strain": 1.82, "lowest_form": {"change_in_formation_energy_meV": [1181, 582, 0, -562, -1105], "mean_distance_from_W_to_its_6_nearest_C_Å": [2.237, 2.251, 2.265, 2.28, 2.295]}, "saddle": {"change_in_formation_energy_meV": [1014, 512, 0, -517, -1037], "mean_distance_from_W_to_its_3_nearest_C_Å": [2.049, 2.06, 2.069, 2.077, 2.084]}, "barrier_eV": [2.77, 2.867, 2.937, 2.982, 3.005]}, "uniaxial_stress_along_[1 0 0]_unless_another_is_named": {"strain_%": [-1.0, 0.0, 1.0], "stress_GPa": [-5.12, 0.0, 4.86], "volume_change_per_unit_strain": 0.73, "lowest_form": {"change_in_formation_energy_meV": [223, 0, -225], "mean_distance_from_W_to_its_6_nearest_C_Å": [2.26, 2.265, 2.271]}, "saddle": {"direction": ["[1 0 0]", null, "[1 1 0]"], "change_in_formation_energy_meV": [119, 0, -279], "mean_distance_from_W_to_its_3_nearest_C_Å": [2.064, 2.069, 2.066]}, "barrier_eV": [2.833, 2.937, 2.883]}}, "run_times": ["r²SCAN relaxation and search for lower states of the perfect supercell, in the DFT code (160 atoms): 68 s on 8 vCPUs (AMD EPYC).", "r²SCAN relaxation and search for lower states, in the DFT code (161 atoms): 106 s on 8 vCPUs (AMD EPYC).", "r²SCAN relaxations and searches for lower states under strain of the perfect supercell, in the DFT code, 4 runs (160 atoms): 89 to 167 s each on 8 vCPUs (AMD EPYC).", "r²SCAN relaxations and searches for lower states under strain, in the DFT code (161 atoms): 873 s on 8 vCPUs (AMD EPYC).", "r²SCAN saddle search and search for lower states, in the DFT code (161 atoms): 658 s on 8 vCPUs (Intel Xeon).", "r²SCAN saddle searches and searches for lower states under strain, in the DFT code (161 atoms): 822 s on 8 vCPUs (AMD EPYC).", "HSE06 relaxation and search for lower states of the perfect supercell, in the DFT code (160 atoms): 23 s on one H100.", "HSE06 relaxation and search for lower states, in the DFT code (161 atoms): 24 s on one H200.", "HSE06 saddle search and search for lower states, in the DFT code (161 atoms): 30 s on one H100.", "PBEsol relaxation and search for lower states of the perfect supercell, in the DFT code (160 atoms): 33 s on 8 vCPUs (AMD EPYC).", "PBEsol relaxation and search for lower states, in the DFT code (161 atoms): 45 s on 8 vCPUs (AMD EPYC).", "PBEsol saddle search and search for lower states, in the DFT code (161 atoms): 226 s on 8 vCPUs (AMD EPYC)."]}